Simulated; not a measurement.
{"formula": "BaCaAg", "space_group": "I4mm", "property": "electric field gradients and quadrupole couplings", "method": {"name": "r²SCAN", "program": "dft", "known_error": "In our tests on 74 crystals, 83 quadrupole couplings of various elements lay typically 10% from the measured ones, and within 25% four times in five, though small ones can be far off."}, "notes": ["The gradients are for atoms at rest. Vzz is the tensor's principal value of largest size. A coupling is the size of eQVzz/h, for the isotope's tabulated quadrupole moment Q (Stone, IAEA, INDC(NDS)-0833, 2021)."], "caution": "Some of these results are doubtful; see the notes after them.", "structure": {"cell": {"a": 3.935, "c": 14.217}, "sites": [["Ba", "2a", 0, 0, 0], ["Ca", "2a", 0, 0, 0.2625], ["Ag", "2a", 0, 0, 0.6522]], "relaxed_in": "r²SCAN", "starting_structure": "a calculated one from the Alexandria database"}, "values": {"sites": {"Ba": {"Vzz_1e21_V_per_m2": -6.07, "asymmetry": 0.0, "Vzz_axis": "along c (towards a neighbouring Ca)", "isotope": "137Ba", "quadrupole_coupling_size_MHz": 34.6, "highest_NQR_line_MHz": 17.3}, "Ca": {"Vzz_1e21_V_per_m2": 1.08, "asymmetry": 0.0, "isotope": "43Ca", "quadrupole_coupling_size_MHz": 1.07, "highest_NQR_line_MHz": 0.228}, "Ag": {"Vzz_1e21_V_per_m2": 1.32, "asymmetry": 0.0}}}, "ground_state": {"method": "r²SCAN", "program": "dft", "energy_above_hull_meV_per_atom": 51, "magnetic_order": "none"}, "notes_on_the_results": {"notes": ["At Ca and Ag, a coarser mesh of k-points may change the gradient by up to a quarter, or by 0.04 × 10²¹ V/m² where it is small.", "The remaining notes are on the crystal's structure and ground state.", "Another structure of this formula, one from Alexandria in space group P2_1/c, lies 18 meV per atom below the crystal."]}, "run_times": {"this_property": ["r²SCAN single point with electric field gradients (3 atoms, 9,216 k-points): 22 s on 16 vCPUs (AMD EPYC).", "r²SCAN single point with electric field gradients (3 atoms, 3,888 k-points): 31 s on 4 vCPUs (AMD EPYC).", "Together these used 7.9 vCPU-minutes."]}}